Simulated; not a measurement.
{"formula": "NaAgCu2F8", "space_group": "I-4", "property": "electric field gradients and quadrupole couplings", "method": {"name": "r²SCAN+U (U = 3 eV on Cu)", "program": "dft", "known_error": "In our tests on 74 crystals, none a known magnet or with a U, 83 quadrupole couplings lay typically 10% from the measured ones, but small ones can be far off, and in four salts with nearly degenerate d orbitals Fe's Mössbauer splittings were mostly 1.6 to 3 times too large."}, "notes": ["The gradients are for atoms at rest. Vzz is the tensor's principal value of largest size. A coupling is the size of eQVzz/h, for the isotope's tabulated quadrupole moment Q (Stone, IAEA, INDC(NDS)-0833, 2021). A site's number counts its element's sites in the structure's order.", "The gradients are those of the magnetic state, whose order, uneven filling of the orbitals or slight distortion can give a site a gradient or an asymmetry that the structure's symmetry forbids. Where it makes a site's atoms differ, the largest is given. An NQR line leaves out the hyperfine field of that order, which would split it.", "The remaining notes are on the crystal's structure and ground state.", "r²SCAN+U can choose the wrong magnetic order, or give one to a crystal that really has none.", "Where Cu is beyond divalent, the gap and the moments can be false: r²SCAN with a U gave both to LaCuO₃, whose films are paramagnetic metals (Wang et al., arXiv:2504.07369, 2025)."], "caution": "The crystal's structure or ground state is in some doubt; see the notes after the results.", "values": {"sites": {"Na": {"Vzz_1e21_V_per_m2": 1.2, "asymmetry": 0.0, "isotope": "23Na", "quadrupole_coupling_size_MHz": 3.03, "highest_NQR_line_MHz": 1.51}, "Ag": {"Vzz_1e21_V_per_m2": -13.2, "asymmetry": 0.0}, "Cu1": {"Vzz_1e21_V_per_m2": -22.6, "asymmetry": 0.0, "Vzz_axis": "along c", "isotope": "63Cu", "quadrupole_coupling_size_MHz": 120, "highest_NQR_line_MHz": 60.2}, "Cu2": {"Vzz_1e21_V_per_m2": -16.8, "asymmetry": 0.0, "Vzz_axis": "along c", "isotope": "63Cu", "quadrupole_coupling_size_MHz": 89.6, "highest_NQR_line_MHz": 44.8}, "F1": {"Vzz_1e21_V_per_m2": 21.0, "asymmetry": 0.12}, "F2": {"Vzz_1e21_V_per_m2": 15.9, "asymmetry": 0.15}}}, "structure": {"cell": {"a": 5.395, "c": 10.145}, "sites": [["Na", "2a", 0, 0, 0], ["Ag", "2c", 0, 0.5, 0.25], ["Cu", "2b", 0, 0, 0.5], ["Cu", "2d", 0, 0.5, 0.75], ["F", "8g", 0.126, 0.2995, 0.4974], ["F", "8g", 0.1582, 0.8115, 0.7578]], "relaxed_in": "r²SCAN+U (U = 3 eV on Cu)", "starting_structure": "a calculated one from the Alexandria database"}, "ground_state": {"method": "r²SCAN+U", "program": "dft", "energy_above_hull_meV_per_atom": 127, "magnetic_order": "ferrimagnetic"}, "notes_on_the_results": {"notes": ["By Löwdin's projections, Cu1's d orbitals hold 8.98 electrons, and dxy + dx²−y² − (dxz + dyz)/2 − dz² is −0.90, with z along the axis of Vzz; Cu2's d orbitals hold 9.16 electrons, and dxy + dx²−y² − (dxz + dyz)/2 − dz² is −0.74, with z along the axis of Vzz. These counts move charge from anions to cations, so they compare only between sites with like neighbours, and to about 0.03 electron. A positive imbalance makes Vzz more positive, but uneven p orbitals, which aren't counted, often outweigh it.", "The remaining notes are on the crystal's structure and ground state.", "The electrons with a U may settle in several states, and this is the lowest that a search found in this cell.", "The crystal has moments on Ag, which has no U, and in our tests on such compounds the gap in r²SCAN+U was typically a third of HSE06's."]}, "run_times": {"this_property": ["r²SCAN+U single point with electric field gradients (12 atoms, 256 k-points, spin-polarised): 90 s on 4 vCPUs (Intel Xeon).", "r²SCAN+U single point (12 atoms, 256 k-points, spin-polarised): 80 s on 4 vCPUs (Intel Xeon).", "Together these used 11 vCPU-minutes."]}}